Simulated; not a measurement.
{"formula": "HfTaC2", "space_group": "R-3m", "property": "electric field gradients and quadrupole couplings", "method": {"name": "r²SCAN", "program": "dft", "known_error": "In our tests on 74 crystals, 83 quadrupole couplings of various elements lay typically 10% from the measured ones, and within 25% four times in five, though small ones can be far off."}, "notes": ["The gradients are for atoms at rest. Vzz is the tensor's principal value of largest size. A coupling is the size of eQVzz/h, for the isotope's tabulated quadrupole moment Q (Stone, IAEA, INDC(NDS)-0833, 2021).", "Spin–orbit coupling is left out, which can move the gradients at and beside Hf and Ta. In our tests it moved some heavy elements' by next to nothing, and Bi's in Bi₂Se₃ by over half."], "caution": "Some of these results are doubtful; see the notes after them.", "structure": {"cell": {"a": 3.209, "c": 15.779}, "sites": [["Hf", "3a", 0, 0, 0], ["Ta", "3b", 0, 0, 0.5], ["C", "6c", 0, 0, 0.2468]], "relaxed_in": "r²SCAN", "starting_structure": "a calculated one from the Materials Project"}, "values": {"sites": {"Hf": {"Vzz_1e21_V_per_m2": 2.83, "asymmetry": 0.0, "Vzz_axis": "along c", "isotope": "177Hf", "quadrupole_coupling_size_MHz": 230, "highest_NQR_line_MHz": 49.4}, "Ta": {"Vzz_1e21_V_per_m2": -5.03, "asymmetry": 0.0, "isotope": "181Ta", "quadrupole_coupling_size_MHz": 385, "highest_NQR_line_MHz": 82.6}, "C": {"Vzz_1e21_V_per_m2": -0.08, "asymmetry": 0.0}}}, "ground_state": {"method": "r²SCAN", "program": "dft", "energy_above_hull_meV_per_atom": 0, "magnetic_order": "none"}, "notes_on_the_results": {"notes": ["At Ta and C, a coarser mesh of k-points may change the gradient by up to a quarter, or by 0.04 × 10²¹ V/m² where it is small."]}, "run_times": {"this_property": ["r²SCAN single point with electric field gradients (4 atoms, 21,952 k-points): 14 s on 16 vCPUs (AMD EPYC).", "r²SCAN single point with electric field gradients (4 atoms, 8,788 k-points): 12 s on 4 vCPUs (AMD EPYC).", "Together these used 4.5 vCPU-minutes."]}}